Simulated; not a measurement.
{"formula": "Na2TlHgCl6", "space_group": "R3", "property": "relaxed structure and formation energy", "method": {"name": "r²SCAN+rVV10", "program": "our DFT code"}, "notes": ["A learned potential took the relaxation's first steps, and DFT finished it. No distortion of lower symmetry was looked for, except any that an order of spins or orbitals brings, so the crystal may be unstable against one.", "The values with spin–orbit coupling rest on a further run, with no atom moved and the spins started along c. All the others leave it out. In our tests on six compounds, our DFT code and VASP differed by 0.01 eV per atom on average in the coupling's effect on the formation energy.", "The hull is built from a list of measured and predicted phases of these elements, in the same method. Most of those were relaxed by a learned potential and then loosely by DFT, which in a few left the potential's cell as it was.", "Without spin–orbit coupling, which lowers free atoms of Tl, Pb, Bi and Po, the cohesive energy is too high.", "The states at the Fermi level are averaged over about 0.1 eV.", "A label such as Na1 counts that element's sites, in the structure's order.", "The formation energy is relative to bcc Na, hcp Tl, solid Hg and Cl₂ molecules.", "Our list of phases has no other structure of this formula, so none was compared.", "Without a U, r²SCAN+rVV10 can turn an insulating oxide or halide with moments into a metal.", "r²SCAN+rVV10 can give a metal moments that are too large, or that the real one lacks, and can choose the wrong order."], "caution": "Some of these results are doubtful; see the notes after them.", "values": {"formation_energy_eV_per_atom": -1.355, "energy_above_hull_meV_per_atom": 75, "cohesive_energy_eV_per_atom": 2.68, "band_gap_eV": 0.0, "states_at_fermi_level_per_eV_per_atom": 0.31, "unenhanced_sommerfeld_coefficient_mJ_per_K2_per_mol_of_atoms": 0.73, "density_g_per_cm3": 4.24, "volume_Å3_per_atom": 25.97, "magnetic_order": "antiferromagnetic", "kind_of_order_is_decided_in_this_method": false, "net_moment_μB_per_formula_unit": 0.0, "formation_energy_with_spin_orbit_eV_per_atom": -1.338, "band_gap_with_spin_orbit_eV": 0.0, "states_at_fermi_level_with_spin_orbit_per_eV_per_atom": 0.31, "dimensions_of_bonding": 3, "is_polar": true, "nearest_neighbours_Å": {"Hg–Cl": 2.62, "Na–Cl": 2.74, "Tl–Cl": 2.75}, "neighbours": {"Na1": "6 Cl (3 at 2.74 and 3 at 2.84 Å) [NaCl₆ octahedron, angles 83 to 101°]", "Na2": "6 Cl (3 at 2.76 and 3 at 2.85 Å) [NaCl₆ octahedron, angles 78 to 101°]", "Tl": "6 Cl (3 at 2.75 and 3 at 2.87 Å) [TlCl₆ octahedron, angles 82 to 99°]", "Hg": "6 Cl (3 at 2.62 and 3 at 2.73 Å) [HgCl₆ octahedron, angles 82 to 98°]", "Cl1": "1 Hg at 2.62 Å, 2 Na at 2.76 and 2.84 Å and 1 Tl at 2.87 Å", "Cl2": "1 Hg at 2.73 Å, 2 Na at 2.74 and 2.85 Å and 1 Tl at 2.75 Å"}, "shortest_distances_of_other_pairs_Å": {"Na–Tl": 3.71, "Na–Hg": 3.73}, "lowest_mixture_of_other_formulas": [{"formula": "Na3TlCl6", "space_group": "P-31c", "share_of_atoms": 0.4, "formation_energy_eV_per_atom": -1.665, "structure_is_by_analogy": true}, {"formula": "TlHg5Cl11", "space_group": "C2/m", "share_of_atoms": 0.34, "formation_energy_eV_per_atom": -0.899, "structure_is_from": "the Materials Project"}, {"formula": "NaCl", "space_group": "Fm-3m", "share_of_atoms": 0.16, "formation_energy_eV_per_atom": -2.147, "structure_is_from": "the Materials Project"}, {"formula": "Tl2Cl3", "space_group": "Pnma", "share_of_atoms": 0.1, "formation_energy_eV_per_atom": -1.147, "structure_is_from": "the Materials Project"}], "energy_above_that_mixture_meV_per_atom": 75}, "structure": {"cell": {"a": 6.914, "c": 18.818}, "sites": [["Na", "3a", 0, 0, 0], ["Na", "3a", 0, 0, 0.4971], ["Tl", "3a", 0, 0, 0.1972], ["Hg", "3a", 0, 0, 0.6956], ["Cl", "9b", 0.0283, 0.3441, 0.7638], ["Cl", "9b", 0.0359, 0.6717, 0.2679]], "relaxed_in": "r²SCAN+rVV10", "before_relaxation": {"source": "a calculated one from the Alexandria database", "space_group": "R3", "cell": {"a": 7.075, "c": 19.169}, "sites": [["Na", "3a", 0, 0, 0], ["Na", "3a", 0, 0, 0.4974], ["Tl", "3a", 0, 0, 0.1994], ["Hg", "3a", 0, 0, 0.6981], ["Cl", "9b", 0.0335, 0.3445, 0.7656], ["Cl", "9b", 0.0414, 0.6774, 0.27]]}}, "notes_on_the_results": {"notes": ["Through its 6 Cl, Na1 shares a face with 1 Tl, edges with 3 Hg, and corners with 6 Na (Na–Cl–Na 128 to 132°) and 3 Tl. Through its 6 Cl, Na2 shares a face with 1 Hg, edges with 3 Tl, and corners with 6 Na (Na–Cl–Na 128 to 132°) and 3 Hg. Through its 6 Cl, Tl shares a face with 1 Na, edges with 3 Na, and corners with 3 Na and 6 Hg. Through its 6 Cl, Hg shares a face with 1 Na, edges with 3 Na, and corners with 3 Na and 6 Tl.", "The magnetic order is undecided, since the lowest states are too close to rank with confidence.", "By the formula's charges, its Tl has a partly filled s shell, so in the real crystal those ions may split into two valences, and have no moments. In our tests the lowest forms of BaBiO₃, SrBiO₃ and BiO₂ had two Bi sites and no moments."], "on_the_method": {"known_error": "On compounds with a large volume per atom in our tests, it missed measured formation enthalpies by 0.06 eV per atom and volumes by 1.7% on average. Its competing phases and elements may have used any of our builds. Put on one zero, their energies agreed within 0.13 meV per atom in nine of ten, but about one magnetic run in fifty ended in another state."}}, "run_times": {"relaxation_and_ground_state": ["The learned potential PET-MAD, first guess at the structure, which DFT may not use (10 atoms): 16 s on 4 vCPUs (Intel Xeon).", "Our DFT code, r²SCAN+rVV10 single point, 8 runs (10 atoms): from 10 s (81 k-points, light settings) to 26 s (81 k-points, spin-polarised, light settings) on 4 vCPUs (Intel Xeon), summing to 2.3 min.", "Our DFT code, r²SCAN+rVV10 single point, 6 runs: from 9 s (10 atoms, 7×7×7 k-mesh) to 1.8 min (20 atoms, 216 k-points, spin-polarised) on 16 vCPUs, summing to 3.4 min.", "Our DFT code, r²SCAN+rVV10 relaxation, 2 runs (10 atoms, 162 k-points, spin-polarised, 6 steps): 33 to 37 s each on 16 vCPUs (Intel Xeon).", "Our DFT code, r²SCAN+rVV10 single point with band energies (20 atoms, 216 k-points, bands at 259 k-points, spin-polarised): 2.4 min on 16 vCPUs (Intel Xeon).", "Our DFT code, r²SCAN+rVV10 single point with density of states (20 atoms, 48 k-points, 384-point k-mesh for the density of states, spin-polarised): 2.6 min on 16 vCPUs (Intel Xeon).", "Our DFT code, r²SCAN+rVV10+SOC single point with density of states (20 atoms, 48 k-points, 384-point k-mesh for the density of states): 6.1 min on 16 vCPUs (Intel Xeon).", "Together these used 4.3 vCPU-hours."]}}